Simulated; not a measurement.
{"material": "amorphous B₅₈Si₃₆C₆ at 2.074 g/cm³", "nominal_atomic_percent": {"B": 58.0, "C": 6.0, "Si": 36.0}, "how_its_cells_were_made": "Learned potentials (NEPs) cooled 6 melts of about 100 atoms (starting temperature 2200 to 2500 K) at 5.2 to 22 K/ps, at the stated density. Of several coolings of each, the amorphous one of lowest energy was annealed by the learned potential PET-MAD. The amorphous ones were 6 from NEP89. VASP, in r²SCAN+rVV10 without spin, then relaxed each glass's atoms at 0 K. Springs hindered gas molecules from forming while it was hot. The density is an input. So fast a quench leaves far more dangling bonds than a real film has, and the composition may really crystallise or unmix.", "cell": "Number 6 of 6. One cell's values scatter about the glass's.", "atoms_in_the_cell": {"B": 58, "C": 6, "Si": 36}, "structure": {"method": "A learned potential's quench, last relaxed in r²SCAN+rVV10 by our DFT code.", "cubic_cell_side_angstrom": 11.104, "positions_angstrom": {"B": [[5.72, 6.03, 8.84], [4.02, 3.07, 2.47], [5.87, 8.44, 10.79], [5.95, 6.95, 7.29], [8.36, 8.71, 6.81], [3.03, 0.38, 1.09], [4.21, 8.34, 10.15], [3.17, 8.27, 5.73], [5.42, 3.55, 1.49], [4.96, 6.04, 2.7], [5.12, 8.49, 7.14], [6.0, 4.1, 4.83], [8.11, 10.47, 4.06], [7.64, 0.98, 1.59], [6.48, 6.84, 2.42], [4.8, 5.43, 4.38], [3.32, 4.56, 3.06], [4.81, 9.51, 2.78], [7.31, 6.51, 8.21], [4.33, 7.24, 8.48], [5.29, 4.13, 3.24], [7.84, 10.19, 2.08], [5.76, 9.77, 8.19], [10.73, 10.22, 2.79], [8.68, 0.99, 4.4], [5.02, 8.56, 4.28], [8.31, 2.04, 2.98], [3.14, 5.54, 4.54], [6.89, 9.17, 9.45], [8.82, 11.05, 0.7], [7.26, 0.65, 3.26], [9.58, 9.68, 1.5], [0.89, 10.1, 9.42], [3.74, 4.3, 1.33], [5.2, 9.77, 9.86], [7.42, 6.67, 3.87], [9.85, 10.5, 4.31], [6.89, 8.46, 7.64], [7.27, 2.88, 9.92], [3.09, 9.71, 1.98], [5.65, 7.0, 3.96], [4.32, 10.92, 1.95], [6.19, 5.02, 1.9], [1.15, 8.92, 10.65], [4.94, 6.78, 10.2], [4.18, 9.1, 8.56], [0.89, 9.22, 5.38], [10.58, 0.07, 1.32], [1.16, 7.55, 6.0], [9.8, 8.17, 6.1], [1.3, 7.76, 4.26], [8.35, 5.24, 7.94], [3.41, 5.97, 2.07], [9.64, 9.82, 6.81], [11.07, 8.42, 9.64], [7.77, 5.66, 2.35], [9.15, 9.41, 3.15], [3.57, 1.39, 2.59]], "C": [[4.55, 9.0, 5.68], [10.89, 7.08, 6.64], [2.41, 6.67, 1.1], [2.54, 6.99, 5.07], [10.51, 9.71, 5.54], [1.96, 8.95, 6.48]], "Si": [[6.41, 5.96, 5.57], [1.5, 9.58, 3.27], [6.31, 3.03, 6.48], [0.7, 6.8, 1.7], [2.2, 5.2, 6.23], [4.24, 10.9, 5.63], [9.07, 7.7, 4.19], [9.47, 1.93, 1.18], [5.96, 0.46, 7.21], [11.04, 5.38, 5.8], [9.42, 4.07, 6.69], [6.31, 2.05, 0.4], [8.96, 3.83, 10.57], [6.58, 4.19, 8.57], [7.12, 6.99, 10.18], [6.33, 8.76, 1.63], [10.15, 10.04, 8.71], [10.72, 1.2, 3.39], [2.59, 6.08, 8.47], [10.24, 8.02, 0.43], [7.47, 3.94, 3.35], [7.73, 1.4, 8.63], [0.25, 6.78, 8.46], [7.65, 10.47, 6.02], [4.78, 0.32, 11.03], [8.44, 1.99, 6.35], [3.36, 5.58, 10.88], [8.31, 10.58, 9.91], [2.45, 0.56, 4.13], [10.94, 6.39, 3.72], [2.32, 9.64, 8.1], [5.25, 0.41, 3.59], [8.67, 5.97, 0.58], [1.24, 10.92, 0.26], [10.15, 4.73, 8.82], [2.79, 8.4, 0.51]]}}, "density": {"method": "It's an input.", "g_per_cm3": 2.07}, "pressure": {"method": "The static pressure at that density, in r²SCAN+rVV10 by our DFT code.", "known_error": "It was within 1.5 GPa of VASP's in 19 films. It depends on the quench, and isn't a prediction of a deposited film's stress.", "gpa": -3.3}, "thermal_conductivity": {"method": "Calculated by the harmonic theory of Allen and Feldman, in r²SCAN+rVV10 without spin, by our plane-wave PAW DFT code. That relaxed the cell's atoms again at its volume, to 0.003 eV/Å, and found its force constants by perturbation theory, at 500 eV and the k-point (¼, ¼, ¼). They were interpolated to 4×4×4 wavevectors. The long-ranged forces of the Born charges are left out in this cell, where the filled and empty levels at that k-point, which may be a defect's, lie within 0.5 eV, and the levels there are smeared by 0.05 eV. A mode's diffusivity sums its couplings to the others by the heat flux, and we gave that sum's delta function a Gaussian's standard deviation of 1.6 meV, which is four spacings of the lower half of the modes. The modes have Bose–Einstein statistics, and the structure is frozen at every temperature. Anharmonicity, the long free paths of sound waves, any electrons' heat and a film's interfaces are left out.", "known_error": "It failed its check, and can read far too low. For 17 films of silicon nitride, silicon and carbon at room temperature, it gave a median 0.7 of the measured value, and 0.4 to 1.0 for eight in ten. It told them apart no better than one constant does. Hydrogenated silicon came out at a third of the measured value, and a bulk diamond-like carbon at under a tenth. Three carbon films read 0.8 to 1.5 at room temperature, and 0.4 to 0.9 at 100 K.", "cautions": ["Some of these results are doubtful; see the notes after them."], "at_300_k_w_per_m_k": 0.686, "along_x_y_and_z_at_300_k_w_per_m_k": [0.687, 0.586, 0.784], "by_temperature_w_per_m_k": {"100 K": 0.327, "150 K": 0.475, "200 K": 0.574, "250 K": 0.641, "300 K": 0.686, "400 K": 0.74, "500 K": 0.77, "600 K": 0.787}, "notes_on_the_results": {"cautions": ["In this cell, halving or doubling the Gaussian changes the value at 100 K by 13%."]}}, "notes_on_the_results": {"remarks": ["The cells that count have small voids, as 2% of their volume lies over 2.5 Å from any atom."]}, "run_times": ["r²SCAN+rVV10 relaxation, perturbation theory and Allen–Feldman sums in our DFT code (100 atoms): 417 s on 16 vCPUs (AMD EPYC)."]}